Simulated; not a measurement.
{"formula": "Ru2MnSi", "space_group": "Fm-3m", "property": "relaxed structure and ground state", "method": {"name": "BLYP", "program": "dft", "in_general": "The crystal is relaxed with density functional theory in a plane-wave PAW code, using BLYP, a GGA functional, with spin. DFT starts from a learned potential's guess (PET-MAD or PET-OMat) where that lies near the starting structure, and from the starting structure too where the guess goes far. A few collinear magnetic orders are tried wherever a moment survives, and the relaxation keeps the starting symmetry unless such an order lowers it. All this is at 0 K, for perfectly ordered crystals, without zero-point energy, spin–orbit coupling, a Hubbard U or long-range dispersion forces."}, "caution": "Some of these results are doubtful; see the notes after them.", "values": {"volume_Å3_per_atom": 13.48, "density_g_per_cm3": 8.78, "formation_energy_eV_per_atom": -0.308, "band_gap_eV": 0.0, "magnetic_order": "antiferromagnetic", "net_spin_moment_μB_per_formula_unit": 0.0, "largest_atomic_spin_moment_μB": 2.99}, "structure": {"cell": {"a": 5.997}, "sites": [["Ru", "8c", 0.25, 0.25, 0.25], ["Mn", "4a", 0, 0, 0], ["Si", "4b", 0.5, 0.5, 0.5]], "relaxed_in": "BLYP", "starting_structure": "a calculated one from the Materials Cloud three-dimensional crystals database, as copied in the data set Massive Atomic Diversity", "before_relaxation": {"space_group": "Fm-3m", "cell": {"a": 5.844}, "sites": [["Ru", "8c", 0.25, 0.25, 0.25], ["Mn", "4a", 0, 0, 0], ["Si", "4b", 0.5, 0.5, 0.5]]}}, "notes_on_the_results": {"notes": ["Relaxed Ru₂MnSi: space group Fm-3m, 4 atoms in the primitive cell, 13.48 Å³ per atom, 8.78 g/cm³", "Neighbours: Ru has 4 Si at 2.60 Å, 4 Mn at 2.60 Å and 6 Ru at 3.00 Å. Mn has 8 Ru at 2.60 Å and 6 Si at 3.00 Å. Si has 8 Ru at 2.60 Å and 6 Mn at 3.00 Å.", "Formation energy: −0.308 eV per atom, from hcp Ru (space group P6_3/mmc), α-Mn (space group I-43m, taken as ferrimagnetic, unlike the real metal) and Si (space group Fd-3m).", "Magnetism: antiferromagnetic, with no net moment. Spins are opposed in half of the Mn–Mn pairs at 4.24 Å and in all at 6.00 Å. The spins form alternating (111) layers, 3.5 Å apart. The moments within atomic spheres, whose radii are about 0.4 of each atom's shortest bond and so grow with it, are Ru ±0.08, Mn ±2.99 μB.", "This is the lowest state found from five collinear starts. On the structure relaxed from parallel spins, rougher runs with fewer k-points give the states these energies in meV per Mn, by the share of Mn–Mn pairs that are opposed: this order (half at 4.24 Å and all at 5.99 Å), −36; parallel, 0; 2/3 at 4.24 Å and none at 5.99 Å, +51; 2/3 at 4.24 Å and 1/3 at 5.99 Å, +66. With each relaxed and with the full k-points, this state lies 38 meV per Mn below parallel spins. The list leaves out the state without moments, which lies at +1084.", "This order shifts atoms by up to 0.01 Å, which is averaged out in the structure above.", "Band gap (BLYP): none, so it is a metal. The density of states at the Fermi level, averaged over about 0.1 eV, is 0.63 per eV per atom."]}, "run_times": {"this_calculation": ["BLYP single point, 9 runs: from 3 s (4 atoms, 6×6×6 k-mesh, spin-polarised) to 17 s (8 atoms, 432 k-points, spin-polarised, light settings) on 4 vCPUs, summing to 65 s.", "BLYP relaxation, 2 runs (4 atoms, spin-polarised): 5 s (9×9×9 k-mesh, 5 steps) and 11 s (16×16×16 k-mesh, 4 steps) on 4 vCPUs (AMD EPYC).", "BLYP relaxation (8 atoms, 392 k-points, spin-polarised, 5 steps): 6 s on 16 vCPUs (Intel Xeon).", "BLYP single point with band energies (8 atoms, 864 k-points, bands at 213 k-points, spin-polarised): 22 s on 16 vCPUs (AMD EPYC).", "Together these used 13 vCPU-minutes."]}}